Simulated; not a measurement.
{"material": "amorphous Sc₀.₆Si₀.₄O₁.₇ on GaN", "family": "amorphous insulators on GaN and silicon carbide", "design": {"channel": "GaN", "host": "Sc", "guest": "Si", "share": 0.4, "nitrogen": 0}, "what": "one periodic stack of amorphous Sc₀.₆Si₀.₄O₁.₇ and GaN(0001), with two interfaces", "formula": "Ga120Sc26H18N120O82Si17", "method": "Quenched from the melt with the learned potential PET-MAD, and partly relaxed in r²SCAN with the channel's inner planes held. The barriers use this stack's line-up, HSE06 edges for the channel, and dielectric-dependent PBE0 edges for the vibrating glass. The channel is two mirrored halves, whose backs are capped with hydrogen and face each other across a gap.", "check_against_measurements": {"summary": "Barriers for holes were compared with 18 photoemission values from three groups, mostly of simple oxides on GaN. A change of insulator within one group's values was 0.63 eV off, against 1.03 eV for predicting no change, but among the metal oxides alone it was hardly better than predicting no change. Barriers for electrons failed the same check (1.6 eV off, no better than no change), and oxynitrides, the interface's own dipole and the other properties are unchecked.", "properties": {"barrier for holes": {"bar": "missed, with an error in a change of 0.63 eV, where 0.5 was allowed and predicting no change gives 1.03", "least_change_taken_as_resolved": "0.65 eV"}}, "failed": {"barrier for electrons": "an error in a change of 1.63 eV, against a bar of 0.50 and 1.60 for predicting no change"}}, "known_limit": "Against 12 measured cases on GaN and SiC, ten of this method's conduction edges were within about 0.8 eV, as often high as low. MgO's was about 3 eV too low, and that of an oxide of Al and Ti 1.5 eV too high. So a change in the barrier for electrons between insulators was no better than predicting none.", "caveats": ["By our own rule, a cell is partly crystallised if its cations' strongest Bragg peak is over half a perfect crystal's. Glassy ones have 0.15 to 0.4 of it, and some lie between.", "The hybrid's gaps of these glasses can miss those of real films by about 2 eV either way. Silica's is 9.9 eV against a measured 8.9 (Afanas'ev and Stesmans, 2000), and MgO's barriers on GaN are 2.3 eV for holes and 0.1 for electrons, against a measured 1.2 and 2.8 (Supardan and colleagues, 2019)."], "quench_ps": 13.8, "partly_crystallised": false, "strongest_bragg_peak_of_the_cations": 0.218, "barriers_ev": {"electrons": 3.014, "holes": 0.878}, "r2scan_gap_at_one_k_point_ev": 2.243, "largest_force_left_ev_angstrom": 0.079, "structure_from_learned_potential": {"lattice_angstrom": [[9.567, 5.524, 0.0], [-9.567, 5.524, 0.0], [0.0, 0.0, 46.909]], "sites_fractional": [["Ga", 0.9983, 0.4961, 0.6005], ["Ga", 0.1673, 0.8303, 0.5984], ["Ga", 0.9979, 0.9975, 0.5919], ["Ga", 0.1647, 0.3327, 0.598], ["Ga", 0.3293, 0.6632, 0.6001], ["Ga", 0.338, 0.1632, 0.599], ["Ga", 0.5016, 0.5018, 0.599], ["Ga", 0.6598, 0.8294, 0.5979], ["Ga", 0.5029, 0.9987, 0.5964], ["Ga", 0.6699, 0.3356, 0.5965], ["Ga", 0.8294, 0.6646, 0.5993], ["Ga", 0.8356, 0.1663, 0.5983], ["N", 0.1629, 0.6612, 0.5848], ["N", 0.3343, 0.9979, 0.5842], ["N", 0.1694, 0.1641, 0.5858], ["N", 0.3332, 0.4986, 0.5847], ["N", 0.4942, 0.8294, 0.5842], ["N", 0.4994, 0.3331, 0.5849], ["N", 0.6666, 0.6671, 0.5841], ["N", 0.8304, 0.9962, 0.584], ["N", 0.6702, 0.1678, 0.5837], ["N", 0.8355, 0.5021, 0.5849], ["N", 0.9979, 0.8304, 0.585], ["N", 0.999, 0.3323, 0.5841], ["Ga", 0.1663, 0.665, 0.5435], ["Ga", 0.3333, 0.9995, 0.5428], ["Ga", 0.1689, 0.1682, 0.5425], ["Ga", 0.3339, 0.5008, 0.5433], ["Ga", 0.4984, 0.832, 0.5427], ["Ga", 0.4999, 0.3339, 0.543], ["Ga", 0.6666, 0.6665, 0.5429], ["Ga", 0.8314, 0.9996, 0.542], ["Ga", 0.6673, 0.167, 0.5424], ["Ga", 0.8346, 0.5006, 0.5431], ["Ga", 0.9996, 0.831, 0.5424], ["Ga", 0.9997, 0.334, 0.543], ["N", 0.0, 0.5, 0.5291], ["N", 0.1667, 0.8333, 0.5291], ["N", 0.0, 0.0, 0.5291], ["N", 0.1667, 0.3333, 0.5291], ["N", 0.3333, 0.6667, 0.5291], ["N", 0.3333, 0.1667, 0.5291], ["N", 0.5, 0.5, 0.5291], ["N", 0.6667, 0.8333, 0.5291], ["N", 0.5, 0.0, 0.5291], ["N", 0.6667, 0.3333, 0.5291], ["N", 0.8333, 0.6667, 0.5291], ["N", 0.8333, 0.1667, 0.5291], ["Ga", 0.0, 0.5, 0.4874], ["Ga", 0.1667, 0.8333, 0.4874], ["Ga", 0.0, 0.0, 0.4874], ["Ga", 0.1667, 0.3333, 0.4874], ["Ga", 0.3333, 0.6667, 0.4874], ["Ga", 0.3333, 0.1667, 0.4874], ["Ga", 0.5, 0.5, 0.4874], ["Ga", 0.6667, 0.8333, 0.4874], ["Ga", 0.5, 0.0, 0.4874], ["Ga", 0.6667, 0.3333, 0.4874], ["Ga", 0.8333, 0.6667, 0.4874], ["Ga", 0.8333, 0.1667, 0.4874], ["N", 0.1667, 0.6667, 0.4737], ["N", 0.3333, 1.0, 0.4737], ["N", 0.1667, 0.1667, 0.4737], ["N", 0.3333, 0.5, 0.4737], ["N", 0.5, 0.8333, 0.4737], ["N", 0.5, 0.3333, 0.4737], ["N", 0.6667, 0.6667, 0.4737], ["N", 0.8333, 1.0, 0.4737], ["N", 0.6667, 0.1667, 0.4737], ["N", 0.8333, 0.5, 0.4737], ["N", 0.0, 0.8333, 0.4737], ["N", 1.0, 0.3333, 0.4737], ["Ga", 0.1667, 0.6667, 0.432], ["Ga", 0.3333, 1.0, 0.432], ["Ga", 0.1667, 0.1667, 0.432], ["Ga", 0.3333, 0.5, 0.432], ["Ga", 0.5, 0.8333, 0.432], ["Ga", 0.5, 0.3333, 0.432], ["Ga", 0.6667, 0.6667, 0.432], ["Ga", 0.8333, 1.0, 0.432], ["Ga", 0.6667, 0.1667, 0.432], ["Ga", 0.8333, 0.5, 0.432], ["Ga", 0.0, 0.8333, 0.432], ["Ga", 1.0, 0.3333, 0.432], ["N", 0.0, 0.5, 0.4184], ["N", 0.1667, 0.8333, 0.4184], ["N", 0.0, 0.0, 0.4184], ["N", 0.1667, 0.3333, 0.4184], ["N", 0.3333, 0.6667, 0.4184], ["N", 0.3333, 0.1667, 0.4184], ["N", 0.5, 0.5, 0.4184], ["N", 0.6667, 0.8333, 0.4184], ["N", 0.5, 0.0, 0.4184], ["N", 0.6667, 0.3333, 0.4184], ["N", 0.8333, 0.6667, 0.4184], ["N", 0.8333, 0.1667, 0.4184], ["Ga", 0.0, 0.5, 0.3767], ["Ga", 0.1667, 0.8333, 0.3767], ["Ga", 0.0, 0.0, 0.3767], ["Ga", 0.1667, 0.3333, 0.3767], ["Ga", 0.3333, 0.6667, 0.3767], ["Ga", 0.3333, 0.1667, 0.3767], ["Ga", 0.5, 0.5, 0.3767], ["Ga", 0.6667, 0.8333, 0.3767], ["Ga", 0.5, 0.0, 0.3767], ["Ga", 0.6667, 0.3333, 0.3767], ["Ga", 0.8333, 0.6667, 0.3767], ["Ga", 0.8333, 0.1667, 0.3767], ["N", 0.1667, 0.6667, 0.363], ["N", 0.3333, 1.0, 0.363], ["N", 0.1667, 0.1667, 0.363], ["N", 0.3333, 0.5, 0.363], ["N", 0.5, 0.8333, 0.363], ["N", 0.5, 0.3333, 0.363], ["N", 0.6667, 0.6667, 0.363], ["N", 0.8333, 1.0, 0.363], ["N", 0.6667, 0.1667, 0.363], ["N", 0.8333, 0.5, 0.363], ["N", 0.0, 0.8333, 0.363], ["N", 1.0, 0.3333, 0.363], ["H", 0.3333, 1.0, 0.3413], ["H", 0.1667, 0.1667, 0.3413], ["H", 0.3333, 0.5, 0.3413], ["H", 0.5, 0.8333, 0.3413], ["H", 0.6667, 0.6667, 0.3413], ["H", 0.6667, 0.1667, 0.3413], ["H", 0.8333, 0.5, 0.3413], ["H", 0.0, 0.8333, 0.3413], ["H", 1.0, 0.3333, 0.3413], ["Ga", 0.0034, 0.5064, 0.0001], ["Ga", 0.1764, 0.8467, 0.0016], ["Ga", 0.0043, 0.0046, 0.0037], ["Ga", 0.1689, 0.341, 0.0001], ["Ga", 0.3343, 0.6764, 0.9977], ["Ga", 0.3379, 0.1683, 0.0071], ["Ga", 0.5053, 0.5052, 0.9982], ["Ga", 0.672, 0.8356, 0.0007], ["Ga", 0.5125, 0.0121, 0.9985], ["Ga", 0.6742, 0.3389, 0.0007], ["Ga", 0.8412, 0.6732, 0.9989], ["Ga", 0.8375, 0.1675, 0.9987], ["N", 0.1713, 0.6758, 0.0139], ["N", 0.346, 0.007, 0.0157], ["N", 0.173, 0.1745, 0.014], ["N", 0.3395, 0.5098, 0.0118], ["N", 0.5042, 0.8389, 0.0117], ["N", 0.5029, 0.339, 0.0135], ["N", 0.6706, 0.6676, 0.0131], ["N", 0.8361, 0.003, 0.0152], ["N", 0.6755, 0.172, 0.0139], ["N", 0.8386, 0.5079, 0.0139], ["N", 0.0061, 0.8382, 0.0148], ["N", 0.0004, 0.3362, 0.0133], ["Ga", 0.1674, 0.6674, 0.0552], ["Ga", 0.3352, 0.9993, 0.0568], ["Ga", 0.1665, 0.1681, 0.0564], ["Ga", 0.3349, 0.5023, 0.0544], ["Ga", 0.5002, 0.8339, 0.0544], ["Ga", 0.5023, 0.3361, 0.0559], ["Ga", 0.6676, 0.6668, 0.0549], ["Ga", 0.8327, 0.0007, 0.056], ["Ga", 0.668, 0.1668, 0.0551], ["Ga", 0.8347, 0.5017, 0.0552], ["Ga", 0.0001, 0.8327, 0.0559], ["Ga", 0.9988, 0.3332, 0.055], ["N", 0.0, 0.5, 0.069], ["N", 0.1667, 0.8333, 0.069], ["N", 0.0, 0.0, 0.069], ["N", 0.1667, 0.3333, 0.069], ["N", 0.3333, 0.6667, 0.069], ["N", 0.3333, 0.1667, 0.069], ["N", 0.5, 0.5, 0.069], ["N", 0.6667, 0.8333, 0.069], ["N", 0.5, 0.0, 0.069], ["N", 0.6667, 0.3333, 0.069], ["N", 0.8333, 0.6667, 0.069], ["N", 0.8333, 0.1667, 0.069], ["Ga", 0.0, 0.5, 0.1107], ["Ga", 0.1667, 0.8333, 0.1107], ["Ga", 0.0, 0.0, 0.1107], ["Ga", 0.1667, 0.3333, 0.1107], ["Ga", 0.3333, 0.6667, 0.1107], ["Ga", 0.3333, 0.1667, 0.1107], ["Ga", 0.5, 0.5, 0.1107], ["Ga", 0.6667, 0.8333, 0.1107], ["Ga", 0.5, 0.0, 0.1107], ["Ga", 0.6667, 0.3333, 0.1107], ["Ga", 0.8333, 0.6667, 0.1107], ["Ga", 0.8333, 0.1667, 0.1107], ["N", 0.1667, 0.6667, 0.1244], ["N", 0.3333, 1.0, 0.1244], ["N", 0.1667, 0.1667, 0.1244], ["N", 0.3333, 0.5, 0.1244], ["N", 0.5, 0.8333, 0.1244], ["N", 0.5, 0.3333, 0.1244], ["N", 0.6667, 0.6667, 0.1244], ["N", 0.8333, 1.0, 0.1244], ["N", 0.6667, 0.1667, 0.1244], ["N", 0.8333, 0.5, 0.1244], ["N", 0.0, 0.8333, 0.1244], ["N", 1.0, 0.3333, 0.1244], ["Ga", 0.1667, 0.6667, 0.1661], ["Ga", 0.3333, 1.0, 0.1661], ["Ga", 0.1667, 0.1667, 0.1661], ["Ga", 0.3333, 0.5, 0.1661], ["Ga", 0.5, 0.8333, 0.1661], ["Ga", 0.5, 0.3333, 0.1661], ["Ga", 0.6667, 0.6667, 0.1661], ["Ga", 0.8333, 1.0, 0.1661], ["Ga", 0.6667, 0.1667, 0.1661], ["Ga", 0.8333, 0.5, 0.1661], ["Ga", 0.0, 0.8333, 0.1661], ["Ga", 1.0, 0.3333, 0.1661], ["N", 0.0, 0.5, 0.1797], ["N", 0.1667, 0.8333, 0.1797], ["N", 0.0, 0.0, 0.1797], ["N", 0.1667, 0.3333, 0.1797], ["N", 0.3333, 0.6667, 0.1797], ["N", 0.3333, 0.1667, 0.1797], ["N", 0.5, 0.5, 0.1797], ["N", 0.6667, 0.8333, 0.1797], ["N", 0.5, 0.0, 0.1797], ["N", 0.6667, 0.3333, 0.1797], ["N", 0.8333, 0.6667, 0.1797], ["N", 0.8333, 0.1667, 0.1797], ["Ga", 0.0, 0.5, 0.2215], ["Ga", 0.1667, 0.8333, 0.2215], ["Ga", 0.0, 0.0, 0.2215], ["Ga", 0.1667, 0.3333, 0.2215], ["Ga", 0.3333, 0.6667, 0.2215], ["Ga", 0.3333, 0.1667, 0.2215], ["Ga", 0.5, 0.5, 0.2215], ["Ga", 0.6667, 0.8333, 0.2215], ["Ga", 0.5, 0.0, 0.2215], ["Ga", 0.6667, 0.3333, 0.2215], ["Ga", 0.8333, 0.6667, 0.2215], ["Ga", 0.8333, 0.1667, 0.2215], ["N", 0.1667, 0.6667, 0.2351], ["N", 0.3333, 1.0, 0.2351], ["N", 0.1667, 0.1667, 0.2351], ["N", 0.3333, 0.5, 0.2351], ["N", 0.5, 0.8333, 0.2351], ["N", 0.5, 0.3333, 0.2351], ["N", 0.6667, 0.6667, 0.2351], ["N", 0.8333, 1.0, 0.2351], ["N", 0.6667, 0.1667, 0.2351], ["N", 0.8333, 0.5, 0.2351], ["N", 0.0, 0.8333, 0.2351], ["N", 1.0, 0.3333, 0.2351], ["H", 0.3333, 1.0, 0.2569], ["H", 0.1667, 0.1667, 0.2569], ["H", 0.3333, 0.5, 0.2569], ["H", 0.5, 0.8333, 0.2569], ["H", 0.6667, 0.6667, 0.2569], ["H", 0.6667, 0.1667, 0.2569], ["H", 0.8333, 0.5, 0.2569], ["H", 0.0, 0.8333, 0.2569], ["H", 1.0, 0.3333, 0.2569], ["O", 0.4767, 0.5979, 0.6905], ["Sc", 0.664, 0.6914, 0.6606], ["O", 0.1686, 0.5104, 0.9185], ["O", 0.3304, 0.0646, 0.7241], ["O", 0.5099, 0.4112, 0.8582], ["Si", 0.8399, 0.1338, 0.7872], ["Sc", 0.3232, 0.4847, 0.6579], ["O", 0.2149, 0.2276, 0.8664], ["O", 0.4271, 0.0569, 0.9043], ["O", 0.1274, 0.9678, 0.9028], ["Sc", 0.0274, 0.0754, 0.888], ["Sc", 0.6249, 0.2347, 0.9303], ["Si", 0.473, 0.4514, 0.9272], ["O", 0.0855, 0.6085, 0.8258], ["O", 0.8013, 0.2608, 0.7904], ["Sc", 0.634, 0.5125, 0.7247], ["Sc", 0.993, 0.3112, 0.6627], ["O", 0.7044, 0.4016, 0.6996], ["Sc", 0.537, 0.6031, 0.8633], ["O", 0.0059, 0.6367, 0.6848], ["Si", 0.1596, 0.3604, 0.9285], ["O", 0.4993, 0.3278, 0.747], ["O", 0.0178, 0.7416, 0.7437], ["O", 0.5252, 0.1539, 0.6818], ["O", 0.01, 0.5736, 0.8808], ["O", 0.6596, 0.3228, 0.6369], ["O", 0.5057, 0.5236, 0.6378], ["O", 0.3312, 0.4657, 0.738], ["O", 0.3956, 0.8871, 0.7627], ["O", 0.9109, 0.9249, 0.7232], ["Sc", 0.74, 0.7063, 0.9299], ["O", 0.8711, 0.7119, 0.9602], ["O", 0.5454, 0.0391, 0.6357], ["O", 0.2846, 0.7862, 0.8713], ["O", 0.5032, 0.3264, 0.9182], ["O", 0.6375, 0.9833, 0.8634], ["O", 0.7809, 0.3715, 0.9073], ["Si", 0.9224, 0.6211, 0.7659], ["O", 0.2972, 0.8807, 0.6881], ["Sc", 0.1074, 0.7916, 0.8818], ["Sc", 0.0175, 0.4211, 0.8023], ["O", 0.2188, 0.5279, 0.7848], ["O", 0.7613, 0.5145, 0.7565], ["O", 0.8522, 0.1479, 0.6365], ["Sc", 0.1913, 0.7132, 0.6633], ["O", 0.9968, 0.0112, 0.9644], ["Si", 0.4309, 0.6174, 0.723], ["O", 0.0061, 0.5349, 0.7683], ["O", 0.2941, 0.3428, 0.8153], ["O", 0.0401, 0.2254, 0.9132], ["Sc", 0.2836, 0.0696, 0.6815], ["Sc", 0.2216, 0.6751, 0.7614], ["O", 0.3501, 0.7062, 0.7262], ["Sc", 0.3496, 0.9212, 0.9366], ["Si", 0.3547, 0.1758, 0.7487], ["Si", 0.9539, 0.0013, 0.692], ["O", 0.1627, 0.3573, 0.9624], ["O", 0.617, 0.3546, 0.8098], ["Sc", 0.1968, 0.3001, 0.7111], ["O", 0.3107, 0.3782, 0.9189], ["Sc", 0.8323, 0.5143, 0.6637], ["O", 0.6352, 0.8297, 0.6364], ["O", 0.3062, 0.71, 0.9587], ["Sc", 0.6949, 0.0051, 0.6617], ["Si", 0.3595, 0.9577, 0.7895], ["O", 0.2226, 0.2012, 0.7504], ["Sc", 0.4377, 0.9423, 0.7193], ["Si", 0.8488, 0.9907, 0.9505], ["Si", 0.2309, 0.3552, 0.8452], ["Si", 0.1541, 0.6163, 0.9413], ["Sc", 0.7177, 0.8968, 0.7311], ["O", 0.8475, 0.6507, 0.9013], ["O", 0.5238, 0.1984, 0.8579], ["O", 0.1945, 0.828, 0.7929], ["Si", 0.8437, 0.508, 0.8879], ["O", 0.1563, 0.3305, 0.6366], ["O", 0.5298, 0.5193, 0.9585], ["O", 0.6753, 0.342, 0.9633], ["O", 0.3069, 0.6443, 0.6393], ["O", 0.0143, 0.2407, 0.7855], ["O", 0.9726, 0.4721, 0.6399], ["Sc", 0.648, 0.2993, 0.7726], ["O", 0.7825, 0.0307, 0.8146], ["O", 0.6249, 0.1749, 0.7337], ["O", 0.1652, 0.8263, 0.6363], ["O", 0.3287, 0.5142, 0.8602], ["O", 0.5128, 0.038, 0.9597], ["O", 0.4371, 0.9763, 0.8187], ["O", 0.1683, 0.4389, 0.6871], ["O", 0.0247, 0.5315, 0.962], ["O", 0.2107, 0.9324, 0.9653], ["O", 0.8284, 0.12, 0.9599], ["O", 0.6053, 0.9389, 0.7025], ["Si", 0.5326, 0.1722, 0.6471], ["O", 0.5598, 0.5914, 0.907], ["Sc", 0.23, 0.3524, 0.7776], ["O", 0.3851, 0.1109, 0.7783], ["Sc", 0.3868, 0.2153, 0.8839], ["O", 0.7739, 0.0358, 0.7599], ["O", 0.0758, 0.8357, 0.843], ["O", 0.0713, 0.9618, 0.6817], ["O", 0.7654, 0.6522, 0.695], ["O", 0.3796, 0.1494, 0.6382], ["Sc", 0.0447, 0.8733, 0.9408], ["Sc", 0.1732, 0.5746, 0.8618], ["Sc", 0.4663, 0.9828, 0.8603], ["O", 0.6525, 0.7737, 0.8431], ["O", 0.8863, 0.9955, 0.8607], ["O", 0.586, 0.6844, 0.7389], ["O", 0.0053, 0.1648, 0.6926], ["O", 0.8633, 0.9229, 0.9202], ["O", 0.8029, 0.648, 0.6383], ["O", 0.7643, 0.4613, 0.8568], ["Sc", 0.9722, 0.772, 0.7056], ["O", 0.7903, 0.2293, 0.6843], ["O", 0.0916, 0.3735, 0.8414], ["Si", 0.7396, 0.9454, 0.8449], ["O", 0.8095, 0.9145, 0.6745], ["Si", 0.6097, 0.3563, 0.8435], ["Si", 0.0673, 0.7424, 0.8166], ["Si", 0.6726, 0.2416, 0.7025], ["O", 0.9252, 0.6841, 0.7976], ["O", 0.709, 0.8446, 0.9617], ["O", 0.3093, 0.2624, 0.6869], ["O", 0.1463, 0.7456, 0.9254]]}, "structure_after_r2scan": {"lattice_angstrom": [[9.567, 5.524, 0.0], [-9.567, 5.524, 0.0], [0.0, 0.0, 46.909]], "sites_fractional": [["Ga", 0.996, 0.4929, 0.6006], ["Ga", 0.1651, 0.8274, 0.5988], ["Ga", 0.996, 0.9951, 0.592], ["Ga", 0.1623, 0.3294, 0.5979], ["Ga", 0.3267, 0.6599, 0.6002], ["Ga", 0.3363, 0.1601, 0.599], ["Ga", 0.4986, 0.4983, 0.5989], ["Ga", 0.657, 0.8259, 0.598], ["Ga", 0.5009, 0.9955, 0.5963], ["Ga", 0.6677, 0.332, 0.5968], ["Ga", 0.8272, 0.661, 0.5994], ["Ga", 0.833, 0.1627, 0.5982], ["N", 0.1608, 0.6586, 0.5849], ["N", 0.3324, 0.9949, 0.5842], ["N", 0.1682, 0.1613, 0.5856], ["N", 0.3309, 0.4959, 0.5846], ["N", 0.4919, 0.8265, 0.5841], ["N", 0.4979, 0.3301, 0.5849], ["N", 0.6644, 0.664, 0.5842], ["N", 0.828, 0.9928, 0.5839], ["N", 0.668, 0.165, 0.5836], ["N", 0.833, 0.4985, 0.5849], ["N", 0.9958, 0.8276, 0.585], ["N", 0.9967, 0.3293, 0.5841], ["Ga", 0.166, 0.6647, 0.5437], ["Ga", 0.3331, 0.9992, 0.5429], ["Ga", 0.1688, 0.1679, 0.5427], ["Ga", 0.3336, 0.5006, 0.5434], ["Ga", 0.4979, 0.8317, 0.5428], ["Ga", 0.4998, 0.3336, 0.5432], ["Ga", 0.6664, 0.6662, 0.5431], ["Ga", 0.8309, 0.9992, 0.5422], ["Ga", 0.6672, 0.1669, 0.5425], ["Ga", 0.8343, 0.5001, 0.5433], ["Ga", 0.9994, 0.8306, 0.5427], ["Ga", 0.9995, 0.3339, 0.5431], ["N", 0.0, 0.5, 0.5291], ["N", 0.1667, 0.8333, 0.5291], ["N", 0.0, 0.0, 0.5291], ["N", 0.1667, 0.3333, 0.5291], ["N", 0.3333, 0.6667, 0.5291], ["N", 0.3333, 0.1667, 0.5291], ["N", 0.5, 0.5, 0.5291], ["N", 0.6667, 0.8333, 0.5291], ["N", 0.5, 0.0, 0.5291], ["N", 0.6667, 0.3333, 0.5291], ["N", 0.8333, 0.6667, 0.5291], ["N", 0.8333, 0.1667, 0.5291], ["Ga", 0.0, 0.5, 0.4874], ["Ga", 0.1667, 0.8333, 0.4874], ["Ga", 0.0, 0.0, 0.4874], ["Ga", 0.1667, 0.3333, 0.4874], ["Ga", 0.3333, 0.6667, 0.4874], ["Ga", 0.3333, 0.1667, 0.4874], ["Ga", 0.5, 0.5, 0.4874], ["Ga", 0.6667, 0.8333, 0.4874], ["Ga", 0.5, 0.0, 0.4874], ["Ga", 0.6667, 0.3333, 0.4874], ["Ga", 0.8333, 0.6667, 0.4874], ["Ga", 0.8333, 0.1667, 0.4874], ["N", 0.1667, 0.6667, 0.4737], ["N", 0.3333, 1.0, 0.4737], ["N", 0.1667, 0.1667, 0.4737], ["N", 0.3333, 0.5, 0.4737], ["N", 0.5, 0.8333, 0.4737], ["N", 0.5, 0.3333, 0.4737], ["N", 0.6667, 0.6667, 0.4737], ["N", 0.8333, 1.0, 0.4737], ["N", 0.6667, 0.1667, 0.4737], ["N", 0.8333, 0.5, 0.4737], ["N", 0.0, 0.8333, 0.4737], ["N", 1.0, 0.3333, 0.4737], ["Ga", 0.1667, 0.6667, 0.432], ["Ga", 0.3333, 1.0, 0.432], ["Ga", 0.1667, 0.1667, 0.432], ["Ga", 0.3333, 0.5, 0.432], ["Ga", 0.5, 0.8333, 0.432], ["Ga", 0.5, 0.3333, 0.432], ["Ga", 0.6667, 0.6667, 0.432], ["Ga", 0.8333, 1.0, 0.432], ["Ga", 0.6667, 0.1667, 0.432], ["Ga", 0.8333, 0.5, 0.432], ["Ga", 0.0, 0.8333, 0.432], ["Ga", 1.0, 0.3333, 0.432], ["N", 0.0, 0.5, 0.4184], ["N", 0.1667, 0.8333, 0.4184], ["N", 0.0, 0.0, 0.4184], ["N", 0.1667, 0.3333, 0.4184], ["N", 0.3333, 0.6667, 0.4184], ["N", 0.3333, 0.1667, 0.4184], ["N", 0.5, 0.5, 0.4184], ["N", 0.6667, 0.8333, 0.4184], ["N", 0.5, 0.0, 0.4184], ["N", 0.6667, 0.3333, 0.4184], ["N", 0.8333, 0.6667, 0.4184], ["N", 0.8333, 0.1667, 0.4184], ["Ga", 0.0, 0.5, 0.3767], ["Ga", 0.1667, 0.8333, 0.3767], ["Ga", 0.0, 0.0, 0.3767], ["Ga", 0.1667, 0.3333, 0.3767], ["Ga", 0.3333, 0.6667, 0.3767], ["Ga", 0.3333, 0.1667, 0.3767], ["Ga", 0.5, 0.5, 0.3767], ["Ga", 0.6667, 0.8333, 0.3767], ["Ga", 0.5, 0.0, 0.3767], ["Ga", 0.6667, 0.3333, 0.3767], ["Ga", 0.8333, 0.6667, 0.3767], ["Ga", 0.8333, 0.1667, 0.3767], ["N", 0.1667, 0.6667, 0.363], ["N", 0.3333, 1.0, 0.363], ["N", 0.1667, 0.1667, 0.363], ["N", 0.3333, 0.5, 0.363], ["N", 0.5, 0.8333, 0.363], ["N", 0.5, 0.3333, 0.363], ["N", 0.6667, 0.6667, 0.363], ["N", 0.8333, 1.0, 0.363], ["N", 0.6667, 0.1667, 0.363], ["N", 0.8333, 0.5, 0.363], ["N", 0.0, 0.8333, 0.363], ["N", 1.0, 0.3333, 0.363], ["H", 0.3333, 1.0, 0.3413], ["H", 0.1667, 0.1667, 0.3413], ["H", 0.3333, 0.5, 0.3413], ["H", 0.5, 0.8333, 0.3413], ["H", 0.6667, 0.6667, 0.3413], ["H", 0.6667, 0.1667, 0.3413], ["H", 0.8333, 0.5, 0.3413], ["H", 0.0, 0.8333, 0.3413], ["H", 1.0, 0.3333, 0.3413], ["Ga", 0.0009, 0.5049, 0.0003], ["Ga", 0.1748, 0.8467, 0.0012], ["Ga", 0.002, 0.0039, 0.0034], ["Ga", 0.1664, 0.3401, 0.0001], ["Ga", 0.3308, 0.6748, 0.9974], ["Ga", 0.3364, 0.1678, 0.0064], ["Ga", 0.5034, 0.5043, 0.9979], ["Ga", 0.6694, 0.8343, 0.0006], ["Ga", 0.51, 0.0107, 0.9981], ["Ga", 0.671, 0.3377, 0.0004], ["Ga", 0.8392, 0.6722, 0.9985], ["Ga", 0.8355, 0.1666, 0.9986], ["N", 0.1692, 0.6752, 0.0138], ["N", 0.3444, 0.0066, 0.0155], ["N", 0.1711, 0.1738, 0.0139], ["N", 0.3374, 0.509, 0.0116], ["N", 0.5015, 0.8372, 0.0116], ["N", 0.5004, 0.3388, 0.0136], ["N", 0.669, 0.6669, 0.013], ["N", 0.8339, 0.0018, 0.0152], ["N", 0.6734, 0.1711, 0.0136], ["N", 0.8358, 0.5065, 0.0137], ["N", 0.0044, 0.8378, 0.0145], ["N", 0.9981, 0.3353, 0.0136], ["Ga", 0.1672, 0.6674, 0.0551], ["Ga", 0.3352, 0.9994, 0.0565], ["Ga", 0.1664, 0.1681, 0.0562], ["Ga", 0.3347, 0.5023, 0.0542], ["Ga", 0.4996, 0.8337, 0.0542], ["Ga", 0.5018, 0.336, 0.0557], ["Ga", 0.6675, 0.6666, 0.0547], ["Ga", 0.8324, 0.0005, 0.0559], ["Ga", 0.6678, 0.1667, 0.0549], ["Ga", 0.8341, 0.5015, 0.055], ["Ga", 0.9998, 0.8325, 0.0557], ["Ga", 0.9984, 0.333, 0.055], ["N", 0.0, 0.5, 0.069], ["N", 0.1667, 0.8333, 0.069], ["N", 0.0, 0.0, 0.069], ["N", 0.1667, 0.3333, 0.069], ["N", 0.3333, 0.6667, 0.069], ["N", 0.3333, 0.1667, 0.069], ["N", 0.5, 0.5, 0.069], ["N", 0.6667, 0.8333, 0.069], ["N", 0.5, 0.0, 0.069], ["N", 0.6667, 0.3333, 0.069], ["N", 0.8333, 0.6667, 0.069], ["N", 0.8333, 0.1667, 0.069], ["Ga", 0.0, 0.5, 0.1107], ["Ga", 0.1667, 0.8333, 0.1107], ["Ga", 0.0, 0.0, 0.1107], ["Ga", 0.1667, 0.3333, 0.1107], ["Ga", 0.3333, 0.6667, 0.1107], ["Ga", 0.3333, 0.1667, 0.1107], ["Ga", 0.5, 0.5, 0.1107], ["Ga", 0.6667, 0.8333, 0.1107], ["Ga", 0.5, 0.0, 0.1107], ["Ga", 0.6667, 0.3333, 0.1107], ["Ga", 0.8333, 0.6667, 0.1107], ["Ga", 0.8333, 0.1667, 0.1107], ["N", 0.1667, 0.6667, 0.1244], ["N", 0.3333, 1.0, 0.1244], ["N", 0.1667, 0.1667, 0.1244], ["N", 0.3333, 0.5, 0.1244], ["N", 0.5, 0.8333, 0.1244], ["N", 0.5, 0.3333, 0.1244], ["N", 0.6667, 0.6667, 0.1244], ["N", 0.8333, 1.0, 0.1244], ["N", 0.6667, 0.1667, 0.1244], ["N", 0.8333, 0.5, 0.1244], ["N", 0.0, 0.8333, 0.1244], ["N", 1.0, 0.3333, 0.1244], ["Ga", 0.1667, 0.6667, 0.1661], ["Ga", 0.3333, 1.0, 0.1661], ["Ga", 0.1667, 0.1667, 0.1661], ["Ga", 0.3333, 0.5, 0.1661], ["Ga", 0.5, 0.8333, 0.1661], ["Ga", 0.5, 0.3333, 0.1661], ["Ga", 0.6667, 0.6667, 0.1661], ["Ga", 0.8333, 1.0, 0.1661], ["Ga", 0.6667, 0.1667, 0.1661], ["Ga", 0.8333, 0.5, 0.1661], ["Ga", 0.0, 0.8333, 0.1661], ["Ga", 1.0, 0.3333, 0.1661], ["N", 0.0, 0.5, 0.1797], ["N", 0.1667, 0.8333, 0.1797], ["N", 0.0, 0.0, 0.1797], ["N", 0.1667, 0.3333, 0.1797], ["N", 0.3333, 0.6667, 0.1797], ["N", 0.3333, 0.1667, 0.1797], ["N", 0.5, 0.5, 0.1797], ["N", 0.6667, 0.8333, 0.1797], ["N", 0.5, 0.0, 0.1797], ["N", 0.6667, 0.3333, 0.1797], ["N", 0.8333, 0.6667, 0.1797], ["N", 0.8333, 0.1667, 0.1797], ["Ga", 0.0, 0.5, 0.2215], ["Ga", 0.1667, 0.8333, 0.2215], ["Ga", 0.0, 0.0, 0.2215], ["Ga", 0.1667, 0.3333, 0.2215], ["Ga", 0.3333, 0.6667, 0.2215], ["Ga", 0.3333, 0.1667, 0.2215], ["Ga", 0.5, 0.5, 0.2215], ["Ga", 0.6667, 0.8333, 0.2215], ["Ga", 0.5, 0.0, 0.2215], ["Ga", 0.6667, 0.3333, 0.2215], ["Ga", 0.8333, 0.6667, 0.2215], ["Ga", 0.8333, 0.1667, 0.2215], ["N", 0.1667, 0.6667, 0.2351], ["N", 0.3333, 1.0, 0.2351], ["N", 0.1667, 0.1667, 0.2351], ["N", 0.3333, 0.5, 0.2351], ["N", 0.5, 0.8333, 0.2351], ["N", 0.5, 0.3333, 0.2351], ["N", 0.6667, 0.6667, 0.2351], ["N", 0.8333, 1.0, 0.2351], ["N", 0.6667, 0.1667, 0.2351], ["N", 0.8333, 0.5, 0.2351], ["N", 0.0, 0.8333, 0.2351], ["N", 1.0, 0.3333, 0.2351], ["H", 0.3333, 1.0, 0.2569], ["H", 0.1667, 0.1667, 0.2569], ["H", 0.3333, 0.5, 0.2569], ["H", 0.5, 0.8333, 0.2569], ["H", 0.6667, 0.6667, 0.2569], ["H", 0.6667, 0.1667, 0.2569], ["H", 0.8333, 0.5, 0.2569], ["H", 0.0, 0.8333, 0.2569], ["H", 1.0, 0.3333, 0.2569], ["O", 0.4665, 0.585, 0.6903], ["Sc", 0.6558, 0.6808, 0.6604], ["O", 0.1539, 0.5057, 0.9183], ["O", 0.323, 0.05, 0.724], ["O", 0.4972, 0.4002, 0.8582], ["Si", 0.8315, 0.1264, 0.7881], ["Sc", 0.3156, 0.4756, 0.6579], ["O", 0.2049, 0.2223, 0.8673], ["O", 0.4195, 0.0541, 0.9049], ["O", 0.1174, 0.9629, 0.9024], ["Sc", 0.0163, 0.0707, 0.8881], ["Sc", 0.6095, 0.2279, 0.93], ["Si", 0.4634, 0.4495, 0.9269], ["O", 0.0821, 0.6004, 0.826], ["O", 0.795, 0.2549, 0.7905], ["Sc", 0.6254, 0.4974, 0.725], ["Sc", 0.986, 0.3022, 0.6626], ["O", 0.6953, 0.389, 0.6997], ["Sc", 0.5284, 0.5942, 0.8625], ["O", 0.9966, 0.6278, 0.6849], ["Si", 0.1477, 0.3576, 0.9288], ["O", 0.4881, 0.3129, 0.7467], ["O", 0.9922, 0.7312, 0.7443], ["O", 0.5194, 0.1426, 0.6818], ["O", 0.9967, 0.5653, 0.8807], ["O", 0.6553, 0.3151, 0.637], ["O", 0.4975, 0.5143, 0.6375], ["O", 0.3189, 0.4507, 0.7377], ["O", 0.3888, 0.8755, 0.7633], ["O", 0.8902, 0.9102, 0.7216], ["Sc", 0.7321, 0.7021, 0.9296], ["O", 0.8658, 0.7101, 0.9599], ["O", 0.5423, 0.0323, 0.6355], ["O", 0.2718, 0.7801, 0.8726], ["O", 0.4886, 0.3214, 0.9181], ["O", 0.623, 0.9691, 0.8645], ["O", 0.7665, 0.3639, 0.9074], ["Si", 0.9113, 0.606, 0.7662], ["O", 0.2944, 0.8686, 0.6877], ["Sc", 0.0911, 0.7827, 0.8817], ["Sc", 0.0103, 0.4122, 0.8026], ["O", 0.2112, 0.5129, 0.7853], ["O", 0.7513, 0.4941, 0.7568], ["O", 0.8451, 0.1402, 0.6361], ["Sc", 0.1809, 0.7015, 0.6632], ["O", 0.9915, 0.0091, 0.9643], ["Si", 0.4221, 0.6019, 0.723], ["O", 0.0045, 0.5289, 0.7677], ["O", 0.2832, 0.3325, 0.8159], ["O", 0.0301, 0.221, 0.9137], ["Sc", 0.2775, 0.0564, 0.6814], ["Sc", 0.2204, 0.6625, 0.7622], ["O", 0.3456, 0.6946, 0.7266], ["Sc", 0.3426, 0.9136, 0.9361], ["Si", 0.344, 0.1608, 0.7484], ["Si", 0.9436, 0.9893, 0.6909], ["O", 0.1484, 0.3559, 0.9628], ["O", 0.6031, 0.342, 0.8097], ["Sc", 0.1863, 0.2849, 0.7109], ["O", 0.3009, 0.3809, 0.9198], ["Sc", 0.8228, 0.5041, 0.664], ["O", 0.621, 0.8175, 0.6361], ["O", 0.2963, 0.7037, 0.9584], ["Sc", 0.6897, 0.9935, 0.6615], ["Si", 0.3478, 0.9442, 0.7896], ["O", 0.2113, 0.1854, 0.75], ["Sc", 0.4312, 0.9287, 0.7191], ["Si", 0.8435, 0.9888, 0.9503], ["Si", 0.2215, 0.3487, 0.8456], ["Si", 0.1424, 0.612, 0.9414], ["Sc", 0.7049, 0.8827, 0.7334], ["O", 0.8349, 0.6433, 0.9007], ["O", 0.5107, 0.1874, 0.8578], ["O", 0.1827, 0.8152, 0.7923], ["Si", 0.8305, 0.4996, 0.8877], ["O", 0.1497, 0.3218, 0.6362], ["O", 0.5245, 0.5191, 0.9581], ["O", 0.6563, 0.3349, 0.9632], ["O", 0.2966, 0.6336, 0.6389], ["O", 0.0055, 0.2298, 0.7868], ["O", 0.968, 0.4667, 0.6398], ["Sc", 0.6365, 0.2849, 0.7727], ["O", 0.7688, 0.0246, 0.8156], ["O", 0.6176, 0.162, 0.7337], ["O", 0.159, 0.8206, 0.6365], ["O", 0.321, 0.5087, 0.8603], ["O", 0.5063, 0.0299, 0.9594], ["O", 0.423, 0.9611, 0.8191], ["O", 0.1603, 0.427, 0.6869], ["O", 0.0134, 0.5292, 0.9622], ["O", 0.2077, 0.9326, 0.9651], ["O", 0.8233, 0.1178, 0.96], ["O", 0.6033, 0.926, 0.7027], ["Si", 0.5283, 0.1641, 0.6472], ["O", 0.5518, 0.5875, 0.9064], ["Sc", 0.2198, 0.3369, 0.7779], ["O", 0.3729, 0.0966, 0.7783], ["Sc", 0.3751, 0.207, 0.8838], ["O", 0.7675, 0.0287, 0.7609], ["O", 0.0637, 0.824, 0.8426], ["O", 0.0654, 0.9515, 0.6831], ["O", 0.7524, 0.6358, 0.6943], ["O", 0.3759, 0.1419, 0.638], ["Sc", 0.04, 0.8724, 0.9407], ["Sc", 0.1636, 0.5674, 0.8629], ["Sc", 0.4533, 0.9726, 0.8606], ["O", 0.6433, 0.7652, 0.8423], ["O", 0.8744, 0.9871, 0.861], ["O", 0.5763, 0.6664, 0.7389], ["O", 0.9953, 0.1525, 0.6917], ["O", 0.8572, 0.92, 0.9201], ["O", 0.7952, 0.6375, 0.638], ["O", 0.7509, 0.4507, 0.8567], ["Sc", 0.9577, 0.76, 0.7056], ["O", 0.7833, 0.2201, 0.6841], ["O", 0.0821, 0.3662, 0.8423], ["Si", 0.727, 0.936, 0.8454], ["O", 0.8111, 0.9045, 0.6702], ["Si", 0.5966, 0.3448, 0.8434], ["Si", 0.0577, 0.7298, 0.8165], ["Si", 0.6656, 0.23, 0.7027], ["O", 0.9129, 0.664, 0.7983], ["O", 0.7036, 0.8428, 0.9616], ["O", 0.2996, 0.2474, 0.6869], ["O", 0.1347, 0.7415, 0.9258]]}, "definitions": "The barrier for holes is the channel's valence edge less the insulator's, and that for electrons is the insulator's conduction edge less the channel's. By our own rule, the glass's valence edge passes over one filled level for every 20 anions, which in oxides usually puts it 0.2 to 0.7 eV under the highest, and with nitrogen can put it further. Its conduction edge passes over up to as many empty levels that are spread over fewer than ten atoms.", "run_times": ["r²SCAN and HSE06 on the channel's crystal (4 atoms): 11 s on 16 vCPUs (Intel Xeon).", "melt, quench and vibrations of the glass with PET-MAD, 6 runs (108 atoms): 976 to 2,361 s each on 4 vCPUs (AMD EPYC, Intel Xeon).", "r²SCAN relaxation of the glass in the DFT code, 6 runs (108 atoms): 105 to 557 s each on 16 vCPUs (AMD EPYC, Intel Xeon).", "levels of the glass in the DFT code, once with HSE06 and twice with dielectric-dependent PBE0, 6 runs (108 atoms): 223 to 431 s each on 16 vCPUs (AMD EPYC).", "melt and quench of the insulator on the channel with PET-MAD, 10 runs (293 atoms): 768 to 1,494 s each on 16 vCPUs (AMD EPYC, Intel Xeon).", "r²SCAN relaxation of the stack in the DFT code, 10 runs (383 atoms): 377 to 1,167 s each on 16 vCPUs (AMD EPYC, Intel Xeon)."]}